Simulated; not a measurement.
{"material": "amorphous SiO₂/largely crystalline HfO₂ with an oxide layer of 50% Sc and 50% Sr", "family": "dipole layers between amorphous silica and largely crystalline hafnia", "design": {"dopant": "Sr", "codopant": "Sc", "share": 50}, "added_cations_1e14_per_cm2": {"Sc": 3.63, "Sr": 3.63}, "method": "Learned potentials made this structure. NEP89 quenched the two films, and PET-MAD relaxed them, and then, with every mass set to 25 u, melted the middle of the stack at 5000 K, held it at 3200 K for 4.5 ps, cooled it to 1400 K in 9 ps and then to 100 K, and relaxed it. r²SCAN at 500 eV (PAW, Γ point, dipole correction) then relaxed it for up to 12 steps, towards 0.12 eV/Å. Atoms tagged 0 stayed where the potentials put them, and those tagged 2 moved as one body. The undoped stacks' and crystalline oxides' values were calculated beforehand in the DFT code, with the same PAW files. A threshold shift is the vacuum step of a blank, which is the same stack with a layer of HfO₂, less this stack's.", "check_against_measurements": "This method missed its check: for six elements, differences between mean shifts were 0.32 V off, where 0.25 was allowed and predicting no change gives 0.44. That supports a large change's direction, and not its size. The other quantities are unchecked. Measured with Sc alone, in other stacks: −0.05 V for a whole film of its oxide, with fixed charge taken out (Adachi et al., ECS Transactions 11(4), 157, 2007). Measured with Sr alone, in other stacks: the most negative of five caps of unknown dose (Kirsch et al., Applied Physics Letters, 2008), whose shifts were 0.25 to 0.6 V in size (Sivasubramani et al., VLSI Symposium 2007).", "limits": "There is no silicon channel, gate metal or fixed charge, and the layer was put at the interface by hand. The potentials have no explicit long-range electrostatics. PET-MAD's energies favour large dipoles more than r²SCAN's do, so it probably exaggerates differences between layers. The slab's free faces can set its gap. The melt's height is fixed by an assumed volume for each oxide, which the added thickness mostly repeats.", "note": "This is one small glass. Its step scatters from glass to glass by 0.6 to 1.2 V, depending on the layer, so only the mean of many is a prediction. A state's shares are as the DFT code divides it among the atoms, and another division would give other shares.", "zero_of_the_shifts": "The blank only adds HfO₂ to HfO₂, which should shift nothing, yet its vacuum step lies 0.26 ± 0.05 V from that of the stack with no layer, for an unknown cause. So the zero of these shifts is unsure by about that much, and those from the blank were mostly more negative than the measured ones.", "threshold_shift_of_all_cells_V": {"mean": -0.715, "standard_error": 0.079, "cells": 128, "mean_from_the_stack_with_no_layer": -0.45}, "r2SCAN": {"vacuum_step_hafnia_less_silica_eV": 0.172, "slab_gap_eV": 3.327, "highest_filled_state_shares": {"Si": 0.0, "O": 0.94, "Hf": 0.03, "Sc": 0.03, "Sr": 0.0}, "lowest_empty_state_shares": {"Si": 0.4, "O": 0.59, "Hf": 0.0, "Sc": 0.0, "Sr": 0.01}, "threshold_shift_V": -0.793, "largest_force_left_eV_per_angstrom": 0.119, "dopants": {"Sc": {"effective_coordination_number": 4.99, "oxygen_bond_angstrom": 2.079, "share_of_its_oxygens_on_Si": 0.25, "share_of_its_oxygens_on_Hf": 0.7}, "Sr": {"effective_coordination_number": 5.37, "oxygen_bond_angstrom": 2.551, "share_of_its_oxygens_on_Si": 0.45, "share_of_its_oxygens_on_Hf": 0.6}}, "Si_O_Si_bridges": 43, "oxygens_on_one_Si": 9, "O_O_bonds": 0}, "structure_from_the_learned_potentials": {"cell_angstrom": [10.5, 10.5, 29.0], "elements": "Si O O Si Si O O O O Si O O O Si O Si O Si O O O O Si O Si Si Si Si O O Si O O O Si Si Si Si O O O O Si O O O Si O O O O O O O O Si O O O O O O O O O Si O Si O Si O Si O O O Hf O O Hf O Hf Hf Hf O O Hf Hf O Hf O O O Hf O Hf O O O O O Hf Hf O O Hf O Hf O O O O O O Hf Hf O O Hf O O O O O Hf O Hf O O O Hf O Hf O O O Hf Hf O O Hf O O O O O Sc O O Sr O O O Sr O Sc Sc Sr Sr O Sc O O", "tags": "011110101110101011011100011100110011010010000101001111111101111000100001212211212121211222211211112122212211112111122122121122222212211212112121111111111111111111", "positions_angstrom": [[6.169, 8.598, 8.462], [5.535, 4.948, 16.218], [9.775, 3.243, 9.663], [9.464, 10.014, 11.025], [5.558, 4.067, 12.64], [3.147, 6.063, 6.702], [1.57, 1.126, 13.729], [7.966, 6.501, 5.959], [5.63, 7.646, 9.761], [8.794, 6.498, 12.187], [5.493, 5.376, 11.638], [3.481, 0.656, 8.122], [4.528, 4.269, 13.902], [1.668, 5.991, 7.393], [3.885, 7.577, 11.533], [1.436, 3.488, 6.093], [4.957, 8.281, 13.783], [1.218, 10.089, 13.247], [7.749, 8.847, 8.653], [2.118, 3.763, 13.298], [5.081, 1.183, 10.098], [8.189, 9.779, 11.974], [9.06, 3.06, 6.439], [9.16, 4.525, 7.083], [2.323, 1.757, 8.31], [10.4, 3.954, 10.983], [4.777, 6.539, 10.667], [2.432, 4.858, 9.514], [2.502, 4.258, 5.08], [5.231, 5.897, 5.302], [8.823, 7.842, 9.389], [7.014, 3.983, 13.297], [0.892, 1.212, 8.831], [1.892, 6.64, 8.872], [3.043, 4.265, 14.621], [9.847, 8.246, 14.518], [6.396, 6.218, 6.446], [4.004, 8.796, 12.612], [6.425, 4.864, 7.384], [9.197, 1.808, 7.472], [9.954, 7.331, 13.086], [5.918, 7.503, 7.302], [6.14, 3.351, 6.806], [2.119, 2.193, 6.757], [5.834, 2.175, 7.876], [2.736, 3.206, 9.124], [3.899, 4.96, 5.73], [2.57, 5.703, 15.069], [10.445, 3.09, 5.499], [4.702, 3.563, 6.057], [10.044, 7.208, 15.728], [2.858, 1.75, 11.617], [9.508, 4.987, 11.921], [0.283, 2.68, 11.952], [3.887, 5.44, 9.846], [4.422, 1.274, 11.545], [5.282, 2.496, 12.195], [9.118, 0.793, 10.049], [7.493, 2.953, 5.924], [1.261, 4.755, 10.625], [8.373, 7.0, 10.711], [9.942, 8.836, 9.998], [0.273, 10.316, 11.956], [9.209, 6.753, 8.29], [0.376, 6.528, 6.472], [5.028, 0.92, 8.541], [7.543, 6.654, 13.167], [9.854, 1.72, 8.955], [5.696, 10.062, 8.041], [9.309, 6.097, 6.842], [1.32, 4.409, 7.453], [1.727, 2.342, 12.646], [7.45, 10.218, 22.102], [7.416, 0.612, 18.41], [2.197, 2.482, 23.868], [5.701, 3.853, 22.392], [7.505, 3.44, 18.201], [0.931, 1.031, 18.583], [3.952, 6.437, 23.495], [4.579, 2.943, 17.96], [2.2, 3.852, 22.395], [5.712, 4.636, 18.165], [9.2, 9.104, 22.395], [9.35, 6.666, 18.965], [5.703, 5.292, 23.918], [5.515, 10.168, 18.785], [0.307, 2.706, 19.722], [7.449, 7.692, 21.911], [0.452, 6.439, 23.495], [0.447, 7.691, 21.91], [9.2, 7.733, 23.868], [9.17, 8.967, 20.284], [3.561, 7.312, 19.801], [5.702, 0.042, 23.918], [0.985, 1.857, 16.428], [5.581, 10.117, 16.808], [6.962, 6.302, 18.445], [9.168, 3.7, 20.327], [2.197, 7.732, 23.87], [9.311, 1.245, 19.963], [2.199, 9.103, 22.396], [7.452, 6.438, 23.494], [3.945, 7.691, 21.912], [7.293, 2.025, 15.719], [0.45, 1.189, 23.493], [0.45, 10.216, 22.104], [7.49, 2.239, 19.825], [4.336, 5.939, 18.64], [0.431, 8.933, 18.174], [0.069, 3.242, 17.715], [0.446, 2.44, 21.908], [2.31, 0.334, 16.439], [10.166, 2.778, 15.11], [8.711, 3.014, 16.629], [8.455, 6.874, 17.039], [9.2, 0.042, 23.918], [3.944, 2.44, 21.909], [7.689, 7.628, 19.771], [0.452, 4.968, 22.105], [2.201, 0.041, 23.919], [2.176, 8.952, 20.247], [5.698, 2.483, 23.864], [1.91, 6.356, 19.742], [4.072, 2.412, 19.791], [2.203, 5.29, 23.92], [3.951, 1.189, 23.493], [9.198, 2.483, 23.864], [3.951, 4.967, 22.105], [5.698, 7.733, 23.866], [9.201, 3.854, 22.392], [8.509, 4.956, 15.971], [7.451, 1.19, 23.491], [3.95, 10.216, 22.105], [5.756, 1.165, 20.173], [5.83, 8.628, 20.092], [5.7, 9.104, 22.394], [2.206, 9.912, 18.234], [7.446, 2.443, 21.908], [3.683, 0.592, 18.999], [9.436, 10.305, 18.57], [9.202, 5.292, 23.918], [3.772, 8.576, 18.175], [7.451, 4.969, 22.102], [5.714, 3.73, 20.236], [8.519, 9.11, 14.772], [6.862, 5.423, 14.852], [2.634, 3.071, 15.667], [2.487, 9.181, 12.952], [4.664, 1.648, 15.863], [8.046, 8.739, 17.899], [9.523, 0.831, 16.756], [0.509, 9.358, 14.473], [8.057, 1.755, 13.354], [4.618, 10.262, 12.105], [7.435, 10.482, 16.137], [6.949, 8.911, 13.492], [0.204, 5.134, 14.591], [4.432, 7.284, 16.179], [6.549, 0.11, 14.27], [0.448, 7.605, 19.8], [2.219, 3.28, 20.194], [6.941, 7.198, 15.768]]}, "structure_after_r2SCAN": {"cell_angstrom": [10.5, 10.5, 29.0], "elements": "Si O O Si Si O O O O Si O O O Si O Si O Si O O O O Si O Si Si Si Si O O Si O O O Si Si Si Si O O O O Si O O O Si O O O O O O O O Si O O O O O O O O O Si O Si O Si O Si O O O Hf O O Hf O Hf Hf Hf O O Hf Hf O Hf O O O Hf O Hf O O O O O Hf Hf O O Hf O Hf O O O O O O Hf Hf O O Hf O O O O O Hf O Hf O O O Hf O Hf O O O Hf Hf O O Hf O O O O O Sc O O Sr O O O Sr O Sc Sc Sr Sr O Sc O O", "tags": "011110101110101011011100011100110011010010000101001111111101111000100001212211212121211222211211112122212211112111122122121122222212211212112121111111111111111111", "positions_angstrom": [[6.169, 8.598, 8.462], [5.845, 4.96, 16.221], [9.82, 3.243, 9.669], [9.491, 10.015, 11.014], [5.787, 4.075, 12.613], [3.147, 6.063, 6.702], [1.686, 1.154, 13.682], [7.966, 6.501, 5.959], [5.67, 7.642, 9.744], [8.886, 6.528, 12.18], [5.695, 5.339, 11.553], [3.481, 0.656, 8.122], [4.75, 4.307, 13.852], [1.668, 5.991, 7.393], [4.099, 7.55, 11.644], [1.436, 3.488, 6.093], [5.039, 8.402, 13.886], [1.348, 10.134, 13.153], [7.749, 8.847, 8.653], [2.306, 3.815, 13.261], [5.124, 1.175, 10.085], [8.237, 9.731, 11.96], [9.06, 3.06, 6.439], [9.16, 4.525, 7.083], [2.323, 1.757, 8.31], [10.468, 3.969, 10.978], [4.898, 6.522, 10.695], [2.49, 4.873, 9.53], [2.502, 4.258, 5.08], [5.231, 5.897, 5.302], [8.843, 7.863, 9.384], [7.234, 3.989, 13.286], [0.892, 1.212, 8.831], [1.892, 6.64, 8.872], [3.273, 4.3, 14.566], [10.056, 8.286, 14.479], [6.396, 6.218, 6.446], [4.154, 8.85, 12.638], [6.425, 4.864, 7.384], [9.197, 1.808, 7.472], [10.068, 7.351, 13.054], [5.918, 7.503, 7.302], [6.14, 3.351, 6.806], [2.119, 2.193, 6.757], [5.834, 2.175, 7.876], [2.766, 3.221, 9.103], [3.899, 4.96, 5.73], [2.82, 5.736, 15.034], [10.445, 3.09, 5.499], [4.702, 3.563, 6.057], [10.311, 7.268, 15.689], [3.019, 1.796, 11.63], [9.585, 5.011, 11.899], [0.42, 2.719, 11.946], [3.926, 5.477, 9.887], [4.579, 1.301, 11.573], [5.483, 2.513, 12.163], [9.117, 0.799, 10.046], [7.493, 2.953, 5.924], [1.318, 4.78, 10.622], [8.44, 7.015, 10.705], [9.977, 8.867, 9.951], [0.294, 10.365, 11.942], [9.209, 6.753, 8.29], [0.376, 6.528, 6.472], [5.028, 0.92, 8.541], [7.637, 6.698, 13.154], [9.854, 1.72, 8.955], [5.696, 10.062, 8.041], [9.309, 6.097, 6.842], [1.32, 4.409, 7.453], [1.873, 2.395, 12.639], [7.859, 10.343, 22.113], [7.819, 0.708, 18.455], [2.605, 2.608, 23.879], [6.109, 3.979, 22.403], [7.862, 3.535, 18.209], [1.304, 1.125, 18.59], [4.361, 6.563, 23.506], [4.906, 3.072, 17.983], [2.609, 3.978, 22.406], [6.072, 4.729, 18.195], [9.608, 9.23, 22.406], [9.729, 6.799, 18.94], [6.112, 5.418, 23.93], [5.891, 10.3, 18.824], [0.703, 2.815, 19.728], [7.857, 7.818, 21.922], [0.861, 6.564, 23.506], [0.856, 7.816, 21.922], [9.609, 7.859, 23.879], [9.564, 9.075, 20.281], [3.973, 7.456, 19.821], [6.111, 0.168, 23.929], [1.303, 1.905, 16.423], [5.94, 10.316, 16.861], [7.345, 6.39, 18.472], [9.569, 3.817, 20.322], [2.606, 7.858, 23.881], [9.711, 1.358, 19.975], [2.608, 9.228, 22.407], [7.861, 6.564, 23.505], [4.354, 7.816, 21.923], [7.661, 2.105, 15.738], [0.859, 1.315, 23.504], [0.859, 10.342, 22.116], [7.895, 2.352, 19.846], [4.742, 6.093, 18.627], [0.833, 9.032, 18.183], [0.414, 3.316, 17.709], [0.855, 2.566, 21.92], [2.659, 0.416, 16.431], [10.483, 2.878, 15.101], [9.071, 3.12, 16.643], [8.75, 6.971, 17.04], [9.609, 0.168, 23.929], [4.352, 2.566, 21.92], [8.08, 7.737, 19.784], [0.861, 5.094, 22.116], [2.61, 0.167, 23.93], [2.579, 9.067, 20.252], [6.106, 2.609, 23.875], [2.336, 6.482, 19.745], [4.449, 2.526, 19.818], [2.612, 5.416, 23.931], [4.359, 1.315, 23.504], [9.606, 2.609, 23.875], [4.359, 5.093, 22.116], [6.107, 7.859, 23.877], [9.609, 3.98, 22.404], [8.812, 5.037, 15.953], [7.86, 1.316, 23.502], [4.358, 10.342, 22.116], [6.146, 1.296, 20.192], [6.226, 8.744, 20.109], [6.108, 9.23, 22.405], [2.601, 10.029, 18.241], [7.854, 2.568, 21.919], [4.052, 0.713, 19.041], [9.835, 10.404, 18.589], [9.61, 5.418, 23.929], [4.175, 8.701, 18.18], [7.86, 5.095, 22.114], [6.096, 3.863, 20.237], [8.768, 9.191, 14.747], [7.142, 5.463, 14.865], [2.931, 3.099, 15.607], [2.604, 9.273, 12.7], [5.046, 1.807, 15.867], [8.413, 8.85, 17.864], [9.89, 0.894, 16.744], [0.77, 9.337, 14.401], [8.351, 1.786, 13.409], [4.821, 10.304, 12.15], [7.787, 10.567, 16.194], [7.075, 8.961, 13.599], [0.465, 5.218, 14.542], [4.646, 7.254, 16.224], [6.794, 0.193, 14.327], [0.849, 7.703, 19.803], [2.61, 3.394, 20.205], [7.209, 7.266, 15.763]]}, "run_times": ["melt and quench of 2 cells with the learned potential PET-MAD, 64 runs (162 atoms): 1,805 to 4,701 s each on 4 vCPUs (AMD EPYC, Intel Xeon).", "r²SCAN relaxation, 128 runs (162 atoms): 118 to 1,779 s each on 16 vCPUs (AMD EPYC, Intel Xeon).", "HSE06 single point, 4 runs (162 atoms): 430 to 992 s each on 16 vCPUs (AMD EPYC, Intel Xeon)."]}